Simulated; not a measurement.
{"formula": "CsRbCeF6", "space_group": "P-31c", "property": "effective masses", "method": {"name": "r²SCAN without spin–orbit coupling or phonons, as the bare bands' conductivity masses, averaged over each edge's carriers at 300 K", "program": "The DFT code and BoltzTraP2 26.3.1", "known_error": "Our tests don't cover masses that fail their checks, or that are from a gap under 0.1 eV."}, "notes": ["Carrier masses, by BoltzTraP2 on the DFT code's bands in r²SCAN without spin–orbit coupling, whose gap is 3.54 eV. They are averaged over the carriers in all of a band edge's valleys at 300 K, with one relaxation time. The figures in these notes are only a guide, and aren't given as values.", "Values are capped at 50 mₑ. A heavier mass is only rough, and the interpolation's noise can make it far too light.", "The remaining notes are on the crystal's structure and ground state.", "The gap of a halide in r²SCAN is typically 25 to 35% too narrow, by our tests."], "caution": "Some of these results are doubtful; see the notes after them.", "values": {"electron_mass_mₑ": null, "hole_mass_mₑ": null}, "structure": {"cell": {"a": 6.956, "c": 10.594}, "sites": [["Cs", "2b", 0, 0, 0], ["Rb", "2c", "1/3", "2/3", 0.25], ["Ce", "2d", "2/3", "1/3", 0.25], ["F", "12i", 0.0674, 0.4065, 0.6404]], "relaxed_in": "r²SCAN", "starting_structure": "a calculated one from the Alexandria database"}, "ground_state": {"method": "r²SCAN", "program": "dft", "energy_above_hull_meV_per_atom": 58, "magnetic_order": "none"}, "notes_on_the_results": {"notes": ["Electrons, whose edge lies at M: over 90000 mₑ in the ab plane and 44000 along c, with a harmonic mean of 67000. Their band comes within 0.02 eV of that edge at Γ, where the gap counts as direct. Their density-of-states mass, with all bands and valleys, is 49.6 mₑ. Two bands meet at the edge, to within 5 meV.", "Holes, whose edge lies at Γ: 13.6 mₑ in the ab plane and 11.4 along c, with a harmonic mean of 12.8. Their density-of-states mass, with all bands and valleys, is 16.7 mₑ. Two bands meet at the edge, to within 5 meV.", "The interpolation failed our checks on a uniform k-mesh of 144 points, so these masses are from one of 1,029, with any finer points near the band edges.", "These masses aren't settled, since they fail our usual checks: the electrons' interpolated slopes are too far from the calculated ones."]}, "run_times": {"this_property": ["r²SCAN single point with band energies, 4 runs (18 atoms, 24 k-points): from 10 s (bands at 1 k-point) to 21 s (bands at 24 k-points) on 4 vCPUs (Intel Xeon), summing to 53 s.", "r²SCAN single point with band energies, 26 runs (18 atoms, 24 k-points): from 7 s (bands at 50 k-points) to 63 s (bands at 771 k-points) on 16 vCPUs, summing to 13 min.", "BoltzTraP2, band interpolation and Boltzmann transport, 2 runs (18 atoms, 20 bands): 5 s (116 irreducible k-points) and 44 s (860 irreducible k-points) on 4 vCPUs (AMD EPYC).", "BoltzTraP2, band interpolation and Boltzmann transport (18 atoms, 20 bands, 2,719 irreducible k-points): 4.1 min on 32 vCPUs (AMD EPYC).", "Together these used 5.8 vCPU-hours."]}}